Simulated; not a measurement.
{"formula": "GdRuB2", "space_group": "Pnma", "property": "Bader charges", "method": {"name": "r²SCAN, with Bader's analysis of the density", "program": "our DFT code", "known_error": "In our tests on over 100 crystals, our DFT code's and VASP's mean charges of an element differed by 0.01 e in the median, and by about 0.3 e at most, in perchlorates, where our DFT code's match a calculation with all the electrons."}, "notes": ["A Bader charge is not an oxidation state: in a salt it's usually smaller, and in an alloy it also counts how the atoms share the space.", "Our own script averages the atoms' charges, and gives any maximum of the density on a bond between two like atoms of a non-metal or metalloid to those atoms.", "Electrons between the atoms, as in an electride, count as an atom's unless the density has a maximum there.", "The remaining notes are on the crystal's structure and ground state.", "r²SCAN can give a metal moments that are too large, or that the real one lacks, and can choose the wrong order."], "structure": {"cell": {"a": 5.913, "b": 5.338, "c": 6.404}, "sites": [["Gd", "4c", 0.0089, 0.25, 0.1607], ["Ru", "4c", 0.1852, 0.25, 0.6857], ["B", "8d", 0.126, 0.5856, 0.4606]], "relaxed_in": "r²SCAN", "starting_structure": "a calculated one from the Open Quantum Materials Database"}, "values": {"mean_charges_e": {"Gd": 1.51, "Ru": -0.35, "B": -0.58}, "mean_basin_volumes_Å3": {"Gd": 15.1, "Ru": 16.9, "B": 9.2}}, "ground_state": {"method": "r²SCAN", "program": "our DFT code", "energy_above_hull_meV_per_atom": 11, "magnetic_order": "ferromagnetic"}, "run_times": {"this_property": ["Our DFT code, r²SCAN single point with Bader charges (16 atoms, 448 k-points, spin-polarised): 54 s on 16 vCPUs (AMD EPYC)."]}}